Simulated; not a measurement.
{"formula": "La3CoO7", "space_group": "Cmcm", "property": "plasma frequency and Fermi velocity", "method": {"name": "r²SCAN+U (U = 2.3 eV on Co)", "program": "The DFT code and BoltzTraP2 26.3.1", "known_error": "In our tests on 28 metals, its plasma frequencies missed the measured ones by 13% in the median and were mostly too high, most of all in the magnets Fe and FeSn, at 1.7 and 2.6 times the measured."}, "notes": ["BoltzTraP2 interpolated the bands from 308 irreducible k-points. The sums over the Fermi surface are at 300 K, without spin–orbit coupling. The plasma frequency is Drude's, unscreened. All electrons are taken to have one mean free path λ, which isn't calculated. Correlations that make electrons heavier are left out.", "These figures depend on the U, and this method can leave a real Mott insulator metallic.", "These are the figures of the magnetic order that is given, and can change much with that order.", "The remaining notes are on the crystal's structure and ground state.", "r²SCAN+U can choose the wrong magnetic order, or give one to a crystal that really has none."], "caution": "The crystal's structure or ground state is in some doubt; see the notes after the results.", "structure": {"cell": {"a": 11.29, "b": 7.21, "c": 7.522}, "sites": [["La", "4a", 0, 0, 0], ["La", "8g", 0.2112, 0.3393, 0.25], ["Co", "4b", 0, 0.5, 0], ["O", "4c", 0, 0.4184, 0.25], ["O", "8g", 0.1304, 0.039, 0.25], ["O", "16h", 0.1189, 0.3261, 0.5428]], "relaxed_in": "r²SCAN+U (U = 2.3 eV on Co)", "starting_structure": "a guess, made by putting other elements into another crystal's structure, and relaxing or resizing it with learned potentials"}, "values": {"plasma_frequency_eV": 0.83, "rms_fermi_velocity_1e5_m_per_s": 1.36, "resistivity_times_mean_free_path_1e-16_ohm_m2": 107, "lowest_plasma_frequency_eV": 0.56, "highest_plasma_frequency_eV": 1.15, "resistivity_times_mean_free_path_along_best_axis_1e-16_ohm_m2": 62.9, "resistivity_times_mean_free_path_along_worst_axis_1e-16_ohm_m2": 189, "spin_polarisation_of_current_percent": 36}, "ground_state": {"method": "r²SCAN+U", "program": "dft", "energy_above_hull_meV_per_atom": 124, "magnetic_order": "ferromagnetic", "kind_of_order_is_decided_in_this_method": false}, "notes_on_the_results": {"notes": ["The plasma frequency is 1.15 eV along c, 0.66 along b and 0.56 along a, with a root mean square of 0.83.", "The resistivity times λ is 62.9 × 10⁻¹⁶ Ω m² along c, 144 along b and 189 along a, with a harmonic mean of 107.", "The mean plasma frequency is 0.68 eV for the majority spin and 0.47 eV for the minority spin, which add in squares. In these sums the two spins have 0.12 and 0.08 states per eV and atom, with root-mean-square velocities of 1.46 and 1.21 × 10⁵ m/s. With one relaxation time, the current's spin polarisation is 36%, in favour of the majority spin.", "The remaining notes are on the crystal's structure and ground state.", "The magnetic order is undecided, since the lowest states are too close to rank with confidence.", "The crystal comes out as a metal with its U, which suits insulators: a U favours moments, and an order of charges or orbitals that would open a gap can be missed."]}, "run_times": {"this_property": ["r²SCAN+U single point with band energies, 5 runs (22 atoms, 384 k-points, spin-polarised): from 54 s (bands at 52 k-points) to 1.9 min (bands at 320 k-points) on 16 vCPUs (AMD EPYC), summing to 7.1 min.", "BoltzTraP2, band interpolation and Boltzmann transport, 3 runs (22 atoms): from 4 s (13 bands, 138 irreducible k-points) to 5 s (14 bands, 308 irreducible k-points) on 4 vCPUs (AMD EPYC), summing to 14 s.", "Together these used 1.9 vCPU-hours."]}}